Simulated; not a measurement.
{"step": "cyclo[CCHCHCHCH]* → CHCHCHCHC*", "face": "Mo₅Si₃(110)", "about": "Part of a network of reactions for the thermal atomic layer deposition of Mo5Si3 on itself. The slab was cut from the crystal at rev-vdW-DF2's lattice (a = 9.661, c = 4.905 Å), and is 6.8 Å thick, with its lowest 39% of atoms held and Si outermost. In rev-vdW-DF2 it had the lowest surface energy of 18 endings of 3 low-index faces that aren't polar, each in its smallest cell, at chemical potentials midway between those of the film's equilibria with its two neighbouring solids. In rev-vdW-DF2's tests of this slab with Cl, CO and an adatom, a finer k-mesh than the energies' moved an energy of adsorption by up to 0.01 eV (0.7%), a wider cell (where the site was the same) by 0.010 eV (0.5%), and more held layers by 0.11 eV (5.8%), where the percentages are of those energies' mean size.", "method": "Plane-wave PAW DFT in our DFT code. rev-vdW-DF2 made the structures and vibrations, from starts that learned potentials proposed, and r²SCAN+rVV10, optB88-vdW and RPBE are single points on those structures. optB88-vdW is close kin to rev-vdW-DF2, so their agreement shows little, and RPBE has no dispersion, so it binds large fragments too weakly. A star marks what is adsorbed. Each fragment is alone in its cell on a clean face, where a film that grows is crowded and rough. Energies are electronic, with no zero-point energy unless they say so. The slab is Mo30Si24, with its lowest 21 atoms held, in a cell of 1.01 nm² by 25 Å, with a dipole correction. Its k-mesh is 2×2 shifted for structures and 3×3 for energies, which are extrapolated from a Gaussian smearing of 0.2 eV. Each energy had a search for lower electronic states. rev-vdW-DF2's also tested for a magnet, and the other methods have spin only where it found one. Wavenumbers are with the slab held still, so by the reduced mass the stretch of a bond to one of its atoms is too low, by up to about half where that atom is much the lighter. Reactants and products are each at their lowest found, and apart, from runs that aren't among those timed here. Atoms count as bonded within 1.22 times the sum of their covalent radii plus 0.1 Å, and hollows of different stacking aren't told apart.", "search": "The learned potential PET-MAD began 18 scans and 40 guesses with the bonds half made, and refined the lowest, which it also tried at 24 other places. Another learned potential climbed from 32 copies of the lowest tops. DFT tried 2 of the lowest paths, and a lower one may exist. Moves between sites and conformers are taken to be faster than the step. One calculator jumped between all these structures, which is the likely cause of any warning on its trajectory's energy.", "known_errors": ["Against 15 barriers of small molecules on Ru, Rh, Ir and NiAl, derived from measurements (three are those of functionals that match molecular beams, one of them RPBE), the mean absolute error was 0.41 eV (46% of the mean size) in rev-vdW-DF2, 0.50 (55%) in r²SCAN+rVV10, 0.35 (39%) in optB88-vdW and 0.16 (18%) in RPBE. On average rev-vdW-DF2 put the 7 from the gas 0.56 eV (77%) too low, the 5 splittings on the surface 0.29 eV (31%) too low and the 3 recombinations 0.28 eV (22%) too high. In rev-vdW-DF2, 29 differences between them of over 0.2 eV (0.87 on average) were 58% off, and 86% had the right sign. So rev-vdW-DF2 missed our pass mark (0.2 eV and 25%, with differences under 50% off and 85% right in sign). RPBE met it. Trends between faces are barely tested. No measured case had a halogen, a precursor or a large ligand, or was on Mo or a silicide.", "A random 162 steps were searched again on PET-MAD alone, about three times as hard and from another seed. In rev-vdW-DF2 its top was over 0.1 eV lower (about 14% of a typical barrier) in 24, and that much higher in 11. Only 10 of the lower ones were converged saddles that lead to the products, and those were at most 0.5 eV lower.", "As a test of the program alone, VASP made r²SCAN+rVV10 single points on the same structures for 1099 steps of smaller fragments without spin. Its barriers differed from our DFT code's by a mean 0.004 eV (0.6% of their mean size), and by at most 0.03."], "outcome": "The top is a saddle that was converged on DFT's forces, with a negative curvature along its mode. DFT relaxations from its two sides gave the structures before and after it. Those could stop at 0.05 eV/Å, so either may be a shelf and no true minimum.", "top_above_the_reactants_eV": {"rev-vdW-DF2": 1.0, "r²SCAN+rVV10": 1.14, "optB88-vdW": 1.06, "RPBE": 1.17, "range": "0.17 eV, 16% of their mean size (0.14 eV without RPBE)"}, "reaction_energy_eV": {"rev-vdW-DF2": 0.01, "r²SCAN+rVV10": 0.04, "optB88-vdW": 0.02, "RPBE": 0.14, "range": "0.13 eV, of values near zero (0.03 eV without RPBE)", "signs": "too near zero to tell"}, "rates": {"about": "By transition-state theory, at kT/h over the highest in free energy of the top and the two sides, with no tunnelling, diffusion or count of equivalent paths. Where two fragments meet, a constant is per site, and is to be multiplied by both coverages. The adsorbate's atoms vibrate harmonically on a rigid slab, with imaginary modes and those under 50 cm⁻¹ raised to that, which understates the entropy of what is loosely bound.", "°C": [200, 300, 400], "forward": {"rev-vdW-DF2_zero_point_change_to_the_top_eV": -0.09, "rev-vdW-DF2_prefactor_over_the_top_at_300_°C_per_s": "3.5e+12", "log10_rate_constant_per_s": {"rev-vdW-DF2": [2.8, 4.5, 5.8], "r²SCAN+rVV10": [1.3, 3.3, 4.7], "optB88-vdW": [2.1, 4.0, 5.3], "RPBE": [1.0, 3.0, 4.5], "range": [1.8, 1.5, 1.3], "range_without_RPBE": [1.5, 1.2, 1.1]}}, "backward": {"rev-vdW-DF2_zero_point_change_to_the_top_eV": -0.04, "rev-vdW-DF2_prefactor_over_the_top_at_300_°C_per_s": "1.1e+13", "log10_rate_constant_per_s": {"rev-vdW-DF2": [2.9, 4.7, 6.0], "r²SCAN+rVV10": [1.8, 3.8, 5.2], "optB88-vdW": [2.4, 4.3, 5.6], "RPBE": [2.5, 4.3, 5.7], "range": [1.1, 0.9, 0.8], "range_without_RPBE": [1.1, 0.9, 0.8]}}}, "in_rev-vdW-DF2": {"apart": {"cyclo[CCHCHCHCH]*": "C to 1 Mo and 1 Si; C to 1 Mo; C to 1 Si", "CHCHCHCHC*": "C to 2 Mo and 1 Si; C to 1 Mo; C to 1 Si (×2)"}, "along_the_path": {"before": {"eV_against_the_top_on_the_structures_mesh": -0.43, "parting_C1–C2_Å": 1.45, "bonded": "C to 2 Mo; C to 1 Mo; C to 1 Si"}, "top": {"eV_against_the_top_on_the_structures_mesh": 0.0, "parting_C1–C2_Å": 1.85, "bonded": "C to 2 Mo; C to 1 Mo and 1 Si; C to 1 Si"}, "after": {"eV_against_the_top_on_the_structures_mesh": -0.97, "parting_C1–C2_Å": 2.79, "bonded": "C to 2 Mo and 1 Si; C to 1 Mo and 1 Si; C to 1 Si"}}, "at_the_top": {"bonds_to_the_slab_Å": {"C1–Mo(s)": [2.12, 2.16], "C2–Si(s)": [2.0], "C2–Mo(s)": [2.3], "C4–Si(s)": [2.02]}, "own_bonds_Å": {"C1–C2": 1.85, "C2–H3": 1.1, "C2–C4": 1.52, "C4–H5": 1.1, "C4–C6": 1.47, "C6–H7": 1.09, "C1–C8": 1.45, "C6–C8": 1.36, "C8–H9": 1.09}, "bader_charge_e": -1.59, "bader_charges_e": {"C1": -0.55, "C2": -0.69, "H3": 0.07, "C4": -0.48, "H5": 0.04, "C6": -0.04, "H7": 0.05, "C8": -0.03, "H9": 0.05}, "work_function_eV": {"clean": 4.92, "with_it": 4.32}, "d_band_centre_of_the_bonded_atoms_when_clean_eV": -0.32, "largest_move_of_a_slab_atom_Å": 0.24, "wavenumbers_cm-1": "345i 135 169 248 269 349 426 542 590 668 730 784 887 897 922 946 1031 1062 1104 1111 1228 1319 1477 2939 2975 3069 3101", "structure_Å": "C1 0.00 0.00 0.71; C2 -0.53 -1.73 1.12; H3 0.32 -1.96 1.79; C4 -1.87 -1.43 1.78; H5 -2.20 -2.16 2.54; C6 -1.84 -0.03 2.25; H7 -2.60 0.39 2.90; C8 -0.80 0.67 1.71; H9 -0.61 1.72 1.95; Mo(s) 1.29 0.88 -0.79; Mo(s) -0.50 -1.04 -1.07; Si(s) -0.88 -3.33 -0.01; Si(s) -2.94 -1.68 0.09"}}, "run_times": ["a search for a fragment's poses with the learned potential PET-MAD (63 atoms): 513 s on 16 vCPUs (AMD EPYC).", "a search for a step's saddles with the learned potential PET-MAD (63 atoms): 685 s on 16 vCPUs (Intel Xeon).", "rev-vdW-DF2 search for a saddle and its ends in our DFT code, with the learned potential PET-MAD choosing the steps (63 atoms): 376 s on 16 vCPUs (AMD EPYC).", "rev-vdW-DF2 relaxation of a slab in our DFT code (54 atoms): 20 s on 16 vCPUs (AMD EPYC).", "rev-vdW-DF2 single point on a slab in our DFT code, with a search for lower electronic states, 3 runs (54 to 63 atoms): 17 to 144 s each on 16 vCPUs (AMD EPYC, Intel Xeon).", "r²SCAN+rVV10 single point on a slab in our DFT code, with a search for lower electronic states, 2 runs (54 to 63 atoms): 51 to 131 s each on 16 vCPUs (AMD EPYC).", "optB88-vdW single point on a slab in our DFT code, with a search for lower electronic states, 2 runs (54 to 63 atoms): 41 to 74 s each on 16 vCPUs (Intel Xeon).", "RPBE single point on a slab in our DFT code, with a search for lower electronic states, 2 runs (54 to 63 atoms): 41 to 122 s each on 16 vCPUs (Intel Xeon).", "searches for saddles and their ends with a learned potential, and not DFT (63 atoms): 22 s on one shared H100.", "rev-vdW-DF2 force constants of an adsorbate by finite differences in our DFT code, 2 runs (63 atoms): 288 to 809 s each on 16 vCPUs (AMD EPYC, Intel Xeon)."]}